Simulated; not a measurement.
{"formula": "Fe2Pt9Au", "space_group": "P4/mmm", "property": "magnetic moments under pressure", "method": {"name": "r²SCAN, from cells of slightly less and more volume with the shape and atoms relaxed, at 0 K", "program": "dft", "known_error": "In our tests of r²SCAN on three strongly magnetic metals, the net moment's fall with pressure was within 12% of the measured one in two of them, but three times too small in YFe₂, and in 29 crystals whose d ln m/d ln V was 1 or more, another meta-GGA found no magnetic order in half, and typically differed by a factor of two in the rest."}, "notes": ["The values leave out spin–orbit coupling.", "The remaining notes are on the crystal's structure and ground state.", "r²SCAN puts the magnetic metals Cr, Fe and Co too low in energy beside many of their compounds, so one that has been made can seem unstable, most of all where that element is among its competing phases.", "r²SCAN can give a metal moments that are too large, or that the real one lacks, and can choose the wrong order."], "values": {"log_moment_slope_with_log_volume": 0.48, "hydrostatic_bulk_modulus_GPa": 242}, "structure": {"cell": {"a": 3.915, "c": 11.789}, "sites": [["Fe", "2g", 0, 0, 0.3319], ["Pt", "1c", 0.5, 0.5, 0], ["Pt", "2e", 0, 0.5, 0.5], ["Pt", "2h", 0.5, 0.5, 0.3384], ["Pt", "4i", 0, 0.5, 0.1771], ["Au", "1a", 0, 0, 0]], "relaxed_in": "r²SCAN", "starting_structure": "a calculated one from the Alexandria database"}, "ground_state": {"method": "r²SCAN", "program": "dft", "energy_above_hull_meV_per_atom": 23, "magnetic_order": "ferromagnetic"}, "notes_on_the_results": {"notes": ["With 2% less and more volume (steps of 0.02 in ln V), and the shape and atoms relaxed, in the same magnetic order, the pressure changes by +5.09 and −4.57 GPa, which is a bulk modulus of 242 GPa. Each 1% of volume changes a by 0.32% and c by 0.35%.", "The integral of the spin density's size, which is 0.90 μB per atom, changes by −0.96% when squeezed and by +0.97% when stretched, so d ln m/d ln V is 0.48. The net moment changes by −0.082 and +0.084 μB per formula unit."]}, "run_times": {"this_property": ["r²SCAN relaxation in a fixed cell, 7 runs (12 atoms, 486 k-points, spin-polarised): from 25 s (1 step) to 67 s (4 steps) on 16 vCPUs (Intel Xeon), summing to 5.4 min."]}}